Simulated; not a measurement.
{"material": "amorphous SiO₂/largely crystalline HfO₂ with an oxide layer of 50% Ce and 50% Yb, at 3.6×10¹⁴ cations/cm²", "family": "thinner and thicker dipole layers between amorphous silica and largely crystalline hafnia", "design": {"dopant": "Ce", "codopant": "Yb", "share": 50, "cations": 4}, "added_cations_1e14_per_cm2": {"Ce": 1.81, "Yb": 1.81}, "method": "Learned potentials made this structure. NEP89 quenched the two films, and PET-MAD relaxed them, and then, with every mass set to 25 u, melted the middle of the stack at 5000 K, held it at 3200 K for 4.5 ps, cooled it to 1400 K in 9 ps and then to 100 K, and relaxed it. r²SCAN in VASP at 420 eV (PAW, Γ point, dipole correction) then relaxed it for up to 12 steps, towards 0.12 eV/Å. Atoms tagged 0 stayed where the potentials put them, and those tagged 2 moved as one body. A threshold shift is the vacuum step of a blank, which is the same stack with a layer of HfO₂, less this stack's. The learned potential is poor for open 4f shells, so it melted Lu in place of Yb, and only the DFT relaxation tells the two apart. There Yb is trivalent, with its 4f electrons held in the core, so their levels are left out of the gap. Our DFT code has no PAW file of Eu, Gd or Yb with 4f in the core, so VASP calculated these cells. The undoped ones are our DFT code's. The blank's layer has as many cations as this one. What HSE06 adds to the blank is taken from a blank with eight. No cell was tested for whether bonds still join the silica to the hafnia.", "check_against_measurements": "At this dose the method failed its check. With La, Al and Y, mean shifts from the blank were 0.165 V off, where predicting no shift gives 0.166, though the three came out in the measured order. From the stack with no layer, which wasn't the check's zero, they were 0.05 V off. The measured values were interpolated or scaled from other doses, and the other elements and quantities are unchecked at this one. No measured shift was compared for Ce. No measured shift was compared for Yb.", "limits": "There is no silicon channel, gate metal or fixed charge, and the layer was put at the interface by hand. The potentials have no explicit long-range electrostatics. PET-MAD's energies favour large dipoles more than r²SCAN's do, so it probably exaggerates differences between layers. The slab's free faces can set its gap. The melt's height is fixed by an assumed volume for each oxide, which the added thickness mostly repeats.", "note": "This is one small glass. Its step scatters from glass to glass by 0.6 to 1.2 V, depending on the layer, so only the mean of many is a prediction. A state's shares are of its weight inside VASP's PAW spheres, and another division would give other shares.", "zero_of_the_shifts": "The blank only adds HfO₂ to HfO₂, which should shift nothing, yet its vacuum step lies 0.21 ± 0.05 V from that of the stack with no layer, for an unknown cause. So the zero of these shifts is unsure by about that much, and those from the blank were mostly more negative than the measured ones.", "threshold_shift_of_all_cells_V": {"mean": -0.228, "standard_error": 0.074, "cells": 122, "mean_from_the_stack_with_no_layer": -0.015}, "r2SCAN": {"vacuum_step_hafnia_less_silica_eV": -1.764, "slab_gap_eV": 2.097, "highest_filled_state_shares": {"O": 0.94, "Si": 0.0, "Hf": 0.04, "Ce": 0.01, "Yb": 0.01}, "lowest_empty_state_shares": {"O": 0.01, "Si": 0.0, "Hf": 0.0, "Ce": 0.99, "Yb": 0.0}, "threshold_shift_V": 0.092, "largest_force_left_eV_per_angstrom": 0.415, "dopants": {"Ce": {"effective_coordination_number": 4.81, "oxygen_bond_angstrom": 2.217, "share_of_its_oxygens_on_Si": 0.56, "share_of_its_oxygens_on_Hf": 0.56}, "Yb": {"effective_coordination_number": 5.7, "oxygen_bond_angstrom": 2.235, "share_of_its_oxygens_on_Si": 0.42, "share_of_its_oxygens_on_Hf": 0.67}}, "Si_O_Si_bridges": 41, "oxygens_on_one_Si": 15, "O_O_bonds": 0}, "structure_from_the_learned_potentials": {"cell_angstrom": [10.5, 10.5, 28.0], "elements": "O Si O O O O O O O O O O O Si Si Si O O Si Si O O O O Si Si O Si Si O Si O Si O O O O Si O Si Si O O O Si O O O O O Si O O O O O O O Si O Si O Si O O Si Si Si Si O O O Hf O O Hf Hf O O O O O O O O O O O O Hf O O O Hf O Hf O O O O O O Hf O Hf O O Hf Hf Hf O O Hf O O O Hf Hf O O O O Hf O Hf Hf O Hf O Hf O Hf O O Hf Hf O O O Hf O O O Hf Ce O O O O O Ce O O Yb Yb", "tags": "01100111000100001100110111110001100100111000001010010110000111100011001111121122222111212221111211212221112211212222112211212122112221122211121211111111111", "positions_angstrom": [[9.02, 7.674, 6.125], [9.928, 7.385, 11.379], [2.074, 1.203, 12.48], [6.569, 7.898, 8.735], [5.704, 0.952, 7.777], [5.288, 3.692, 17.107], [5.12, 5.849, 13.131], [2.386, 1.808, 9.822], [7.184, 9.766, 6.188], [5.627, 4.313, 5.559], [6.888, 3.154, 7.444], [1.226, 3.422, 11.747], [9.786, 10.264, 6.085], [10.114, 6.482, 6.463], [3.222, 9.884, 6.406], [6.782, 3.162, 5.816], [10.327, 5.843, 11.94], [9.211, 3.294, 17.125], [4.653, 4.762, 6.825], [9.652, 3.538, 6.1], [5.781, 6.057, 10.507], [0.692, 7.736, 10.443], [3.261, 10.345, 7.958], [5.745, 2.669, 9.803], [6.217, 5.509, 11.988], [2.035, 6.951, 9.981], [2.18, 9.848, 10.264], [8.504, 3.911, 15.721], [9.175, 4.836, 8.722], [6.327, 1.685, 5.325], [5.993, 0.391, 6.253], [7.261, 9.877, 10.455], [3.301, 9.174, 11.262], [0.166, 2.249, 5.958], [3.303, 5.57, 6.4], [9.531, 4.24, 14.555], [5.41, 5.811, 7.791], [2.508, 6.942, 6.818], [4.705, 9.846, 10.861], [5.482, 2.662, 11.39], [7.814, 8.716, 9.47], [2.224, 7.022, 8.41], [3.272, 8.268, 6.325], [9.987, 6.098, 8.055], [8.67, 9.215, 6.616], [1.891, 0.118, 5.784], [8.653, 7.685, 10.428], [4.352, 3.371, 7.662], [6.08, 1.282, 11.95], [10.084, 5.055, 5.653], [0.534, 0.724, 6.488], [9.887, 4.26, 10.036], [1.067, 7.062, 6.106], [3.089, 9.204, 12.891], [6.319, 3.886, 11.992], [8.748, 9.251, 8.237], [8.274, 3.358, 5.244], [9.363, 3.619, 7.683], [5.638, 2.512, 8.25], [3.898, 2.897, 11.671], [6.123, 10.188, 11.601], [6.247, 9.411, 12.984], [0.574, 4.701, 11.027], [4.597, 10.316, 5.685], [0.81, 0.624, 8.117], [6.348, 6.304, 8.991], [2.402, 2.32, 11.38], [3.389, 7.05, 17.018], [2.168, 0.381, 9.007], [7.698, 5.417, 8.986], [9.9, 8.118, 12.82], [1.846, 5.383, 10.304], [6.962, 7.399, 17.094], [3.25, 7.591, 10.831], [3.47, 6.35, 18.68], [1.951, 0.733, 22.323], [0.48, 2.116, 17.492], [3.786, 9.248, 19.152], [3.7, 7.132, 22.755], [3.7, 9.939, 22.696], [7.198, 9.941, 22.703], [7.201, 1.882, 22.754], [3.7, 4.69, 22.701], [2.46, 8.377, 17.215], [7.564, 0.558, 18.17], [3.435, 3.627, 15.083], [8.94, 4.736, 20.747], [4.99, 6.344, 16.882], [8.949, 7.458, 20.94], [8.949, 0.736, 22.326], [5.448, 9.984, 20.742], [2.365, 5.688, 13.774], [0.055, 5.853, 18.398], [5.578, 10.015, 18.605], [0.241, 8.686, 19.171], [1.95, 5.984, 22.328], [7.216, 3.454, 19.05], [3.715, 7.532, 15.224], [8.939, 9.985, 20.742], [10.422, 0.273, 17.841], [7.198, 4.692, 22.709], [5.449, 4.736, 20.746], [5.451, 0.735, 22.327], [3.645, 3.701, 19.093], [3.636, 2.404, 16.765], [5.119, 1.273, 17.735], [3.7, 1.88, 22.753], [0.201, 3.321, 21.228], [2.024, 0.773, 14.388], [1.852, 4.997, 18.615], [1.948, 4.732, 20.745], [8.06, 5.38, 16.373], [3.702, 8.57, 21.225], [1.951, 2.206, 20.936], [5.45, 7.457, 20.942], [1.947, 9.981, 20.74], [4.085, 5.492, 14.719], [8.878, 4.889, 18.598], [0.198, 9.94, 22.693], [0.201, 7.132, 22.753], [1.105, 9.639, 14.866], [7.1, 5.994, 18.651], [0.201, 8.569, 21.224], [7.346, 2.81, 15.574], [7.2, 3.326, 21.23], [5.179, 5.031, 18.621], [7.202, 7.134, 22.756], [3.701, 3.321, 21.227], [2.314, 1.128, 17.849], [8.983, 9.534, 18.507], [0.202, 1.881, 22.752], [8.949, 5.986, 22.331], [5.452, 2.208, 20.942], [7.098, 8.66, 19.08], [1.888, 9.73, 18.532], [5.451, 5.985, 22.332], [8.95, 2.209, 20.94], [0.199, 4.69, 22.699], [2.413, 5.815, 16.533], [6.853, 2.297, 17.466], [0.919, 2.091, 15.422], [1.95, 7.455, 20.938], [1.864, 3.587, 17.158], [7.2, 8.575, 21.228], [8.68, 6.685, 14.24], [7.627, 6.088, 12.513], [0.163, 6.571, 15.054], [6.822, 7.543, 15.06], [8.721, 8.283, 17.021], [3.746, 0.834, 15.36], [1.572, 7.809, 14.032], [0.217, 3.372, 19.134], [5.665, 9.018, 16.878], [5.186, 9.045, 14.721], [1.197, 4.468, 15.122]]}, "structure_after_r2SCAN": {"cell_angstrom": [10.5, 10.5, 28.0], "elements": "O Si O O O O O O O O O O O Si Si Si O O Si Si O O O O Si Si O Si Si O Si O Si O O O O Si O Si Si O O O Si O O O O O Si O O O O O O O Si O Si O Si O O Si Si Si Si O O O Hf O O Hf Hf O O O O O O O O O O O O Hf O O O Hf O Hf O O O O O O Hf O Hf O O Hf Hf Hf O O Hf O O O Hf Hf O O O O Hf O Hf Hf O Hf O Hf O Hf O O Hf Hf O O O Hf O O O Hf Ce O O O O O Ce O O Yb Yb", "tags": "01100111000100001100110111110001100100111000001010010110000111100011001111121122222111212221111211212221112211212222112211212122112221122211121211111111111", "positions_angstrom": [[9.02, 7.674, 6.125], [9.856, 7.339, 11.365], [2.1, 1.138, 12.314], [6.569, 7.898, 8.735], [5.704, 0.952, 7.777], [4.979, 3.54, 16.699], [4.978, 5.708, 13.062], [2.428, 1.827, 9.765], [7.184, 9.766, 6.188], [5.627, 4.313, 5.559], [6.888, 3.154, 7.444], [1.234, 3.406, 11.744], [9.786, 10.264, 6.085], [10.114, 6.482, 6.463], [3.222, 9.884, 6.406], [6.782, 3.162, 5.816], [10.287, 5.812, 11.918], [8.811, 3.021, 16.754], [4.653, 4.762, 6.825], [9.652, 3.538, 6.1], [5.731, 6.031, 10.481], [0.673, 7.708, 10.495], [3.261, 10.345, 7.958], [5.796, 2.675, 9.797], [6.153, 5.48, 11.963], [2.014, 6.945, 9.978], [2.122, 9.842, 10.256], [8.184, 3.725, 15.336], [9.175, 4.836, 8.722], [6.327, 1.685, 5.325], [5.993, 0.391, 6.253], [7.234, 9.892, 10.423], [3.264, 9.196, 11.239], [0.166, 2.249, 5.958], [3.303, 5.57, 6.4], [9.268, 4.068, 14.243], [5.41, 5.811, 7.791], [2.508, 6.942, 6.818], [4.647, 9.888, 10.801], [5.502, 2.661, 11.374], [7.799, 8.727, 9.452], [2.224, 7.022, 8.41], [3.272, 8.268, 6.325], [9.987, 6.098, 8.055], [8.67, 9.215, 6.616], [1.891, 0.118, 5.784], [8.62, 7.676, 10.393], [4.352, 3.371, 7.662], [6.048, 1.266, 11.944], [10.084, 5.055, 5.653], [0.534, 0.724, 6.488], [9.888, 4.236, 10.023], [1.067, 7.062, 6.106], [3.079, 9.212, 12.89], [6.368, 3.864, 11.98], [8.748, 9.251, 8.237], [8.274, 3.358, 5.244], [9.363, 3.619, 7.683], [5.638, 2.512, 8.25], [3.914, 2.931, 11.627], [6.079, 10.188, 11.544], [6.141, 9.348, 12.896], [0.565, 4.682, 11.016], [4.597, 10.316, 5.685], [0.81, 0.624, 8.117], [6.348, 6.304, 8.991], [2.433, 2.336, 11.317], [3.081, 6.831, 16.748], [2.168, 0.381, 9.007], [7.698, 5.417, 8.986], [9.768, 8.083, 12.794], [1.833, 5.374, 10.296], [6.552, 7.25, 16.883], [3.215, 7.602, 10.848], [3.14, 6.12, 18.391], [1.574, 0.5, 21.92], [0.116, 1.883, 17.077], [3.408, 9.057, 18.76], [3.324, 6.899, 22.351], [3.323, 9.706, 22.292], [6.822, 9.708, 22.3], [6.825, 1.649, 22.35], [3.324, 4.457, 22.297], [2.048, 8.089, 16.904], [7.208, 0.354, 17.769], [3.107, 3.361, 14.794], [8.564, 4.503, 20.344], [4.709, 6.152, 16.639], [8.573, 7.225, 20.536], [8.573, 0.503, 21.922], [5.072, 9.751, 20.338], [2.204, 5.496, 13.522], [-0.287, 5.615, 18.042], [5.192, 9.867, 18.257], [-0.146, 8.495, 18.79], [1.574, 5.751, 21.924], [6.83, 3.241, 18.664], [3.451, 7.298, 15.009], [8.563, 9.752, 20.338], [10.065, 0.033, 17.402], [6.822, 4.459, 22.305], [5.073, 4.503, 20.343], [5.075, 0.502, 21.924], [3.29, 3.448, 18.657], [3.291, 2.248, 16.547], [4.789, 1.166, 17.52], [3.324, 1.647, 22.35], [-0.175, 3.088, 20.824], [1.856, 0.534, 14.146], [1.508, 4.773, 18.241], [1.572, 4.499, 20.342], [7.775, 5.165, 16.082], [3.326, 8.337, 20.821], [1.575, 1.972, 20.532], [5.074, 7.224, 20.538], [1.571, 9.748, 20.337], [3.853, 5.212, 14.557], [8.551, 4.637, 18.209], [-0.178, 9.707, 22.29], [-0.175, 6.899, 22.35], [0.921, 9.415, 14.645], [6.768, 5.775, 18.332], [-0.176, 8.336, 20.82], [6.979, 2.673, 15.155], [6.824, 3.092, 20.827], [4.882, 4.79, 18.271], [6.825, 6.901, 22.352], [3.325, 3.088, 20.824], [1.924, 0.934, 17.543], [8.629, 9.349, 18.11], [-0.174, 1.648, 22.349], [8.573, 5.753, 21.927], [5.076, 1.975, 20.538], [6.733, 8.473, 18.692], [1.502, 9.518, 18.15], [5.075, 5.752, 21.928], [8.574, 1.976, 20.536], [-0.177, 4.457, 22.295], [2.217, 5.518, 16.225], [6.532, 2.106, 17.065], [0.631, 1.829, 15.06], [1.574, 7.222, 20.534], [1.453, 3.373, 16.788], [6.824, 8.342, 20.824], [8.481, 6.785, 14.262], [7.526, 6.14, 12.491], [0.007, 6.347, 14.865], [6.468, 7.37, 14.864], [8.358, 8.058, 16.639], [3.484, 0.636, 15.224], [1.423, 7.588, 13.855], [-0.177, 3.133, 18.745], [5.25, 8.845, 16.583], [4.87, 8.863, 14.431], [0.918, 4.223, 14.717]]}, "run_times": ["melt and quench of 2 cells with the learned potential PET-MAD, 64 runs (155 atoms): 1,972 to 4,486 s each on 4 vCPUs (AMD EPYC, Intel Xeon).", "r²SCAN relaxation in VASP, 128 runs (155 atoms): 1,279 to 12,850 s each on 16 vCPUs (AMD EPYC, Intel Xeon).", "HSE06 single point in VASP, 4 runs (155 atoms): 1,274 to 2,523 s each on 16 vCPUs (AMD EPYC, Intel Xeon)."]}